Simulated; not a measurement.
{"formula": "Na4SiO4", "space_group": "P-1", "property": "lattice thermal conductivity", "of": {"temperature_K": 600}, "method": {"name": "the phonons' Boltzmann equation with three-phonon, four-phonon and isotope scattering, and wave-like tunnelling between branches, on forces from r²SCAN", "program": "The DFT code, phono3py 4.13 and FourPhonon 1.3, with our own scripts for the force constants", "known_error": "In our test of r²SCAN near 300 K on 7 crystals with such strongly damped phonons, it was typically a factor of 1.4 from the measured value, and mostly too low."}, "notes": ["The crystal is taken as perfectly ordered, and any mixing of its elements on one kind of site, as in a solid solution, would usually lower the conductivity, and greatly if their masses differ widely.", "The conductivity is a mean over directions, for the perfect lattice as it is at 0 K, whether or not that survives to this temperature.", "The force constants were fitted to the forces in 142 randomly displaced supercells, with Born charges found by perturbation theory with r²SCAN.", "The strongest bonds set the cubic forces' share, which says little of a loosely held atom.", "The carriers' medians are weighted by the heat that each mode carries, and that of the free path needn't be the product of the other two. These medians follow whichever modes still carry the heat, so more scattering can raise them.", "Branches are counted from the lowest at each wavevector.", "The phonons' mesh has 405 wavevectors, and a listed mode's share of the heat is that of all its equivalent wavevectors together. The modes nearest Γ also stand for the longer waves that the mesh misses, so their shares, and those of the lowest frequencies, depend on the mesh. The four-phonon rates are sampled at random, so the lifetime and share of a mode that is scattered mostly that way can be far off.", "Tunnelling between branches is in the conductivity, and is left out of the shares of the heat and of the medians.", "An element's sites are numbered in the order in which the structure lists them.", "Wavevectors q are in the reciprocal axes of the conventional cell.", "The remaining notes are on the crystal's structure and ground state.", "The gap in r²SCAN is typically 20 to 30% too narrow, by our tests."], "caution": "Some of these results are doubtful; see the notes after them.", "values": {"conductivity_W_per_m_K": 1.8, "conductivity_by_axis_W_per_m_K": {"a": 1.8, "b": 1.7, "c": 1.8}, "principal_conductivities_W_per_m_K": [1.7, 1.7, 1.9], "isotopically_pure_conductivity_W_per_m_K": 1.8, "conductivity_in_100_nm_grains_W_per_m_K": 1.7, "conductivity_by_axis_within_one_100_nm_grain_W_per_m_K": {"a": 1.7, "b": 1.6, "c": 1.7}, "frequency_below_which_heat_is_carried_in_100_nm_grains_cm-1": {"50%": 76, "90%": 257}, "percent_of_heat_by_the_lowest_three_branches_in_100_nm_grains": 61, "lattice_thermal_diffusivity_mm2_per_s": 0.59, "isochoric_heat_capacity_MJ_per_m3_K": 3.03, "heat_carriers": {"median_free_path_nm": 4.6, "median_speed_km_per_s": 3.3, "median_lifetime_ps": 1.4, "percent_of_heat_capacity_that_carries_half_the_heat": 0.73}, "frequency_below_which_heat_is_carried_cm-1": {"50%": 72, "90%": 239}, "percent_of_heat_by_frequency_cm-1": {"0 to 100": 65, "100 to 200": 21, "200 to 300": 7, "300 to 400": 1, "400 to 500": 0, "500 to 600": 0, "600 to 700": 0, "700 to 800": 0, "800 to 900": 3, "over 900": 2}, "percent_of_heat_by_branch": {"1": 20, "2": 28, "3": 18, "4": 4, "5": 2, "6": 3, "7 to 54": 26}, "modes_that_carry_the_most_heat": [{"branch": 3, "at": "q = (1/9, 0, 0)", "equivalent_wavevectors": 2, "frequency_cm-1": 48, "speed_km_per_s": 6.6, "lifetime_ps": 4.9, "percent_of_heat": 3.1}, {"branch": 2, "at": "q = (1/9, 1/9, 0)", "equivalent_wavevectors": 2, "frequency_cm-1": 33, "speed_km_per_s": 3.8, "lifetime_ps": 12, "percent_of_heat": 2.6}, {"branch": 3, "at": "q = (0, 0, 1/5)", "equivalent_wavevectors": 2, "frequency_cm-1": 53, "speed_km_per_s": 6.2, "lifetime_ps": 3.7, "percent_of_heat": 2.5}, {"branch": 2, "at": "q = (0, 0, 1/5)", "equivalent_wavevectors": 2, "frequency_cm-1": 34, "speed_km_per_s": 4.1, "lifetime_ps": 7.2, "percent_of_heat": 2.1}, {"branch": 3, "at": "q = (0, 1/9, 0)", "equivalent_wavevectors": 2, "frequency_cm-1": 46, "speed_km_per_s": 6.0, "lifetime_ps": 3.3, "percent_of_heat": 1.8}, {"branch": 3, "at": "q = (1/9, 1/9, 1/5)", "equivalent_wavevectors": 2, "frequency_cm-1": 67, "speed_km_per_s": 6.2, "lifetime_ps": 2.5, "percent_of_heat": 1.6}, {"branch": 2, "at": "q = (0, 1/9, 0)", "equivalent_wavevectors": 2, "frequency_cm-1": 30, "speed_km_per_s": 4.0, "lifetime_ps": 6.5, "percent_of_heat": 1.6}, {"branch": 3, "at": "q = (0, 1/9, 1/5)", "equivalent_wavevectors": 2, "frequency_cm-1": 60, "speed_km_per_s": 5.9, "lifetime_ps": 2.6, "percent_of_heat": 1.5}], "heat_capacity_weighted_anharmonic_linewidth_percent_of_frequency": 7.2, "cubic_forces_at_classical_thermal_displacements_percent_of_harmonic": 24, "four_phonon_percent_of_heat_carrying_phonons_scattering": 22, "tunnelling_percent_of_conductivity": 43}, "structure": {"cell": {"a": 5.554, "b": 5.561, "c": 8.387, "alpha": 71.81, "beta": 80.85, "gamma": 67.52}, "sites": [["Na", "2i", 0.2315, 0.4825, 0.0622], ["Na", "2i", 0.2362, 0.597, 0.67], ["Na", "2i", 0.2566, 0.2357, 0.4814], ["Na", "2i", 0.2665, 0.0457, 0.8901], ["Si", "2i", 0.2242, 0.843, 0.252], ["O", "2i", 0.0419, 0.15, 0.1479], ["O", "2i", 0.0414, 0.6534, 0.3061], ["O", "2i", 0.3537, 0.8466, 0.4129], ["O", "2i", 0.4638, 0.7089, 0.1255]], "relaxed_in": "r²SCAN", "starting_structure": "a calculated one from the Materials Project"}, "ground_state": {"method": "r²SCAN", "program": "dft", "energy_above_hull_meV_per_atom": 0, "magnetic_order": "none"}, "notes_on_the_results": {"notes": ["The direction of the lowest principal value lies 40° from the normal to b and c.", "The conductivity would be 20% higher without four-phonon scattering, and unchanged in the relaxation-time approximation.", "Our own correction for the longest sound waves, which phono3py's mesh samples poorly, gives 9% of the conductivity.", "The grains' walls are taken to scatter every phonon. The conductivity in grains includes 0.76 W/(m K) of tunnelling, which was calculated again with the walls' scattering added to the modes' widths. The values by axis within one grain include tunnelling.", "Tunnelling isn't calculated again for the mean values without four-phonon scattering and with one isotope of each element, but is held at 0.76 W/(m K).", "By the fitted force constants, the lowest optical mode at Γ is 86 cm⁻¹, with 73% of its kinetic energy on Na (47% on Na2 and 24% on Na3) and 27% on O (15% on O3); and the lowest mode of the waves that double the cell, at q = (0, 0, 1/2), is 53 cm⁻¹, with 67% of its kinetic energy on Na (25% on Na2 and 19% on Na4) and 27% on O (13% on O1). A mode can be low because its atoms are heavy, so these shares needn't show which atom is held most loosely.", "At 600 K its phonons are strongly damped. Heat then also shifts their frequencies, which is left out, and can change the value by a third or more.", "A separate calculation of its harmonic spectrum, by frozen waves, found no imaginary mode at its own wavevectors."]}, "run_times": {"this_property": ["Drawing of randomly displaced supercells: 3 s on 4 vCPUs (AMD EPYC).", "r²SCAN single point, 132 runs: from 4 s (72 atoms, 4 k-points) to 17 s (90 atoms, 2×2×2 k-mesh) on 16 vCPUs, summing to 20 min.", "r²SCAN single point, 14 runs (54 atoms): from 6 s (4 k-points) to 17 s (6 k-points) on 4 vCPUs (AMD EPYC), summing to 2.9 min.", "r²SCAN DFPT permittivity and Born charges with their ground state (18 atoms, 48 k-points, further k-points of its own for the field's response): 20 s on 16 vCPUs (AMD EPYC).", "phono3py and FourPhonon, phonon Boltzmann transport with three-phonon scattering and randomly sampled four-phonon processes, after a fit of force constants to given forces (18 atoms, 405 three-phonon q-points): 14 min on 16 vCPUs (AMD EPYC).", "Together these used 9.4 vCPU-hours."]}}